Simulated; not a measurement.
{"formula": "Mg3Ir2P2", "space_group": "Cmcm", "property": "electric field gradients and quadrupole couplings", "method": {"name": "r²SCAN", "program": "dft", "known_error": "These runs use's own PAW data, which differ from the ground state's."}, "notes": ["The gradients are for atoms at rest. Vzz is the tensor's principal value of largest size. A coupling is the size of eQVzz/h, for the isotope's tabulated quadrupole moment Q (Stone, IAEA, INDC(NDS)-0833, 2021). A site's number counts its element's sites in the structure's order.", "Spin–orbit coupling is left out, which can move the gradients at and beside Ir. In our tests it moved some heavy elements' by next to nothing, and Bi's in Bi₂Se₃ by over half."], "caution": "Some of these results are doubtful; see the notes after them.", "structure": {"cell": {"a": 3.647, "b": 9.515, "c": 13.144}, "sites": [["Mg", "4c", 0, 0.0167, 0.25], ["Mg", "8f", 0, 0.2974, 0.6058], ["Ir", "4a", 0, 0, 0], ["Ir", "4c", 0, 0.3046, 0.25], ["P", "8f", 0, 0.4154, 0.0964]], "relaxed_in": "r²SCAN", "starting_structure": "a calculated one from the Open Quantum Materials Database"}, "values": {"sites": {"Mg1": {"Vzz_1e21_V_per_m2": -3.06, "asymmetry": 0.59, "isotope": "25Mg", "quadrupole_coupling_size_MHz": 14.7, "highest_NQR_line_MHz": 4.17}, "Mg2": {"Vzz_1e21_V_per_m2": 1.4, "asymmetry": 0.3, "isotope": "25Mg", "quadrupole_coupling_size_MHz": 6.73, "highest_NQR_line_MHz": 1.99}, "Ir1": {"Vzz_1e21_V_per_m2": 29.9, "asymmetry": 0.64, "Vzz_axis": "at 89° to its shortest bond (to P)", "isotope": "191Ir", "quadrupole_coupling_size_MHz": 589, "highest_NQR_line_MHz": 314}, "Ir2": {"Vzz_1e21_V_per_m2": 25.5, "asymmetry": 0.69, "Vzz_axis": "along a", "isotope": "191Ir", "quadrupole_coupling_size_MHz": 503, "highest_NQR_line_MHz": 271}, "P": {"Vzz_1e21_V_per_m2": 5.49, "asymmetry": 0.04}}}, "ground_state": {"method": "r²SCAN", "program": "dft", "energy_above_hull_meV_per_atom": 42, "magnetic_order": "none"}, "notes_on_the_results": {"notes": ["By Löwdin's projections in the DFT code, Ir1's d orbitals hold 8.25 electrons, and dxy + dx²−y² − (dxz + dyz)/2 − dz² is −0.38, with z along the axis of Vzz; Ir2's d orbitals hold 8.51 electrons, and dxy + dx²−y² − (dxz + dyz)/2 − dz² is −0.30, with z along the axis of Vzz. These counts move charge from anions to cations, so they compare only between sites with like neighbours, and to about 0.03 electron. A positive imbalance makes Vzz more positive, but uneven p orbitals, which aren't counted, often outweigh it.", "The gradient at Ir1 and Ir2 is less sure than the known error says.", "At Mg1, Mg2 and P, a coarser mesh of k-points may change the gradient by up to a quarter, or by 0.04 × 10²¹ V/m² where it is small."]}, "run_times": {"this_property": ["r²SCAN single point with electric field gradients (14 atoms, 882 k-points): 1.7 min on 4 vCPUs (Intel Xeon).", "r²SCAN single point with electric field gradients on a coarser k-mesh as a check (14 atoms, 480 k-points): 56 s on 4 vCPUs (Intel Xeon).", "r²SCAN single point (14 atoms, 480 k-points): 15 s on 16 vCPUs (AMD EPYC).", "Together these used 14 vCPU-minutes."]}}